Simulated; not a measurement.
{"formula": "LiLuF4", "space_group": "I4_1/a", "property": "a first look at the mean thermal expansion and, from orthorhombic up, each axis's", "method": {"name": "quasi-harmonic phonons in a learned potential, starting from the crystal as relaxed in r²SCAN", "program": "the learned potential PET-OMat", "settings": {"potential": "PET-OMat"}, "run_in": "PET-OMat", "by_quantity": ["bulk modulus: PET-OMat, Reuss's bound at 300 K, on a structure that the potential relaxed and DFT didn't", "Grüneisen parameter: PET-OMat, quasi-harmonic to first order, on a structure that the potential relaxed and DFT didn't, at 300 K", "heat capacity: PET-OMat, quasi-harmonic to first order, at constant pressure, on a structure that the potential relaxed and DFT didn't, at 300 K", "linear thermal expansion: PET-OMat, quasi-harmonic to first order, on a structure that the potential relaxed and DFT didn't, at 300 K; a mean over directions", "mean linear thermal expansion: PET-OMat, quasi-harmonic to first order, on a structure that the potential relaxed and DFT didn't; a mean over directions"], "in_general": "The potential, not DFT, relaxes the crystal, whose phonons are calculated with it pulled and pushed. Grüneisen's relation gives the expansion, at the volume of 0 K. A potential's phonons can change erratically with strain. Which axis expands most is often wrong. The potential gives the forces and stresses. Our own scripts relax the crystal and take its compliance and force constants by finite differences, phonopy interpolates those, and the scripts sum over the modes.", "caveats": ["This first-order formula was chosen here over the full quasi-harmonic one because it matched measured expansions better, and this crystal may have been among those compared."]}, "caution": "Some of these results are doubtful; see the notes after them.", "values": {"mean_linear_thermal_expansion_at_300_K_by_a_learned_potential_in_10⁻⁶/K": 16.2, "mean_linear_thermal_expansion_from_300_to_1000_K_by_a_learned_potential_in_10⁻⁶/K": 18.7, "mean_Grüneisen_parameter_at_300_K_by_a_learned_potential": 1.33, "thermal_pressure_coefficient_at_300_K_by_a_learned_potential_in_MPa/K": 4.0, "Reuss_bulk_modulus_at_300_K_by_a_learned_potential_in_GPa": "81.0 (and 84.3 at 0 K without vibrations)", "heat_capacity_at_constant_pressure_at_300_K_by_a_learned_potential_in_J/(K·mol_of_atoms)": 21.7, "thermal_expansion_along_a_at_300_K_by_a_learned_potential_in_10⁻⁶/K": 16.7, "thermal_expansion_along_b_at_300_K_by_a_learned_potential_in_10⁻⁶/K": 16.7, "thermal_expansion_along_c_at_300_K_by_a_learned_potential_in_10⁻⁶/K": 15.3}, "structure": {"origin_choice": 2, "cell": {"a": 5.11, "c": 10.509}, "sites": [["Li", "4a", 0, 0.25, 0.125], ["Lu", "4b", 0, 0.25, 0.625], ["F", "16f", 0.1664, 0.033, 0.7943]], "relaxed_in": "r²SCAN", "starting_structure": "a guess, made by putting other elements into another crystal's structure, and relaxing or resizing it with learned potentials"}, "notes_on_the_results": {"notes": ["Thermal expansion, quasi-harmonic to first order, in the learned potential PET-OMat, which learned PBE. The potential itself relaxed the crystal, to 11.60 Å³ per atom, and every value here is for that structure, which DFT didn't relax. The phonons are on a dense mesh, with the crystal pulled and pushed a little. The axes are those of its cell in I4_1/a, with a = 5.14 and c = 10.52 Å. The values along them are very unsure: the length of our pulls alone can part two equivalent directions by 10 × 10⁻⁶/K, as it did when hcp Zr was treated as orthorhombic. It leaves out electrons, spins, defects, melting and other changes of phase, and any anharmonicity beyond the modes' shift with strain.", "At 300 K the mean linear coefficient is 16.2 × 10⁻⁶/K: 16.7 across c and 15.3 along c. The mean coefficient is 5.6 at 100 K, 13.0 at 200 K, 17.7 at 400 K, 18.4 at 500 K, 19.1 at 700 K and 19.5 at 1000 K, and averages 18.7 from 300 to 1000 K. The modes and the stiffness are kept as at 0 K, so a real crystal's coefficient usually rises further when hot.", "At 300 K the coefficient is the mean Grüneisen parameter, 1.33, times the heat capacity, 3.00 J/(K cm³), over three times the bulk modulus, 82.2 GPa by Reuss's bound, all at the volume that zero-point motion gives at 0 K. The first two multiply to the thermal pressure coefficient, by which the pressure rises at fixed volume: 4.00 MPa/K.", "The lowest third of the modes, at 133 cm⁻¹ on average and with 54% of their kinetic energy on F, have a Grüneisen parameter of 0.75, and add 3.5 × 10⁻⁶/K to the mean coefficient. For the middle third (279 cm⁻¹, 83% on F) those are 1.54 and 6.3, and for the highest (409 cm⁻¹, 63% on F) 1.85 and 6.5.", "If the cell were held, the thermal pressure would grow by 3.87 across c and 4.44 along c, in MPa/K. The compliances that turn that into strain, at the volume of 0 K, are S₁₁ + S₁₂ = 7.22, S₁₃ = −2.54 and S₃₃ = 7.86 per TPa.", "Zero-point motion changes the static crystal's volume by +1.35%, and warming to 300 K by a further +0.80%. That takes the bulk modulus from the static crystal's 84.3 GPa to 81.0. The heat capacity at 300 K is 21.3 J/(K·mol of atoms) at constant volume, and 21.7 at constant pressure."], "on_the_method": {"caveats": ["The phonons are on a dense mesh, with the crystal pulled and pushed a little. The axes are those of its cell in I4_1/a, with a = 5.14 and c = 10.52 Å. The values along them are very unsure: the length of our pulls alone can part two equivalent directions by 10 × 10⁻⁶/K, as it did when hcp Zr was treated as orthorhombic. It leaves out electrons, spins, defects, melting and other changes of phase, and any anharmonicity beyond the modes' shift with strain."]}}, "run_times": {"this_calculation": ["The learned potential PET-OMat, relaxation (12 atoms): 11 s on 4 vCPUs (Intel Xeon).", "The learned potential PET-OMat, relaxation, and quasi-harmonic phonons in supercells (12-atom unit cell): 71 s on 4 vCPUs (Intel Xeon).", "Together these used 5.5 vCPU-minutes."]}}